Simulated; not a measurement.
{"formula": "Sc3O", "space_group": "P6_322", "property": "shifts of the vibrations at Γ with pressure", "method": {"name": "harmonic modes at Γ, from force constants by displacements in r²SCAN, in cells with 2% less and more volume, with the shape and atoms relaxed, in the same magnetic order", "program": "The DFT code, with our own scripts for the modes and their slopes", "known_error": "In our only test on a metal, Sb, the slope was nearly twice the measured one, while in 14 insulators without moments, half of 62 measured slopes, all under 10 cm⁻¹ per GPa, were met within 0.4."}, "notes": ["A Grüneisen parameter is −d ln ν/d ln V, and a slope is that times the frequency over the bulk modulus, both at zero pressure and 0 K.", "In our tests, two codes' Grüneisen parameters differed by up to 0.15 for lines above 170 cm⁻¹, and mostly by up to 0.4 for those from 90 to 150, and none under 90 was compared. For a line near 90 cm⁻¹ that pressure softens fast, they were −5.9 and −4.4.", "In our tests on 20 non-magnetic metals in r²SCAN, 1.5 times the k-points along each axis changed the highest line's Grüneisen parameter by 3% or less in 18, and by 10 and 14% in the other two.", "The magnetic order lowers the symmetry, and so splits some lines. Their means are given.", "The k-points can move a metal's low modes far: in our tests a denser mesh raised one by half in one metal, and made a large imaginary one real in another.", "The remaining notes are on the crystal's structure and ground state.", "r²SCAN can give a metal moments that are too large, or that the real one lacks, and can choose the wrong order."], "caution": "Some of these results are doubtful; see the notes after them.", "structure": {"cell": {"a": 5.584, "c": 5.264}, "sites": [["Sc", "6g", 0.3489, 0, 0], ["O", "2c", "1/3", "2/3", 0.25]], "relaxed_in": "r²SCAN", "starting_structure": "a calculated one, made by putting other elements into a structure from the Materials Project or the Crystallography Open Database and relaxing it with the learned potential PET-OMat"}, "values": {"highest_mode_slope_cm-1_per_GPa": 7.6, "highest_mode_gruneisen_parameter": 1.91, "least_gruneisen_parameter_of_modes_from_50_cm-1": 0.67, "modes": [{"frequency_cm-1": 129, "symmetry": "E2", "allowed_in": "Raman", "gruneisen_parameter": 6.8, "slope_cm-1_per_GPa": 9.7, "kinetic_energy_and_motion": "Sc 86%"}, {"frequency_cm-1": 158, "symmetry": "E2", "allowed_in": "Raman", "gruneisen_parameter": 2.5, "slope_cm-1_per_GPa": 4.3, "kinetic_energy_and_motion": "Sc 98%"}, {"frequency_cm-1": 159, "symmetry": "E1", "allowed_in": "Raman and infrared", "gruneisen_parameter": 5.7, "slope_cm-1_per_GPa": 10.0, "kinetic_energy_and_motion": "Sc 96%"}, {"frequency_cm-1": 188, "symmetry": "E2", "allowed_in": "Raman", "gruneisen_parameter": 1.71, "slope_cm-1_per_GPa": 3.5, "kinetic_energy_and_motion": "Sc 98%"}, {"frequency_cm-1": 215, "symmetry": "B1", "allowed_in": "neither Raman nor infrared", "gruneisen_parameter": 1.52, "slope_cm-1_per_GPa": 3.6, "kinetic_energy_and_motion": "Sc 100%"}, {"frequency_cm-1": 220, "symmetry": "E1", "allowed_in": "Raman and infrared", "gruneisen_parameter": 0.67, "slope_cm-1_per_GPa": 1.6, "kinetic_energy_and_motion": "Sc 100%"}, {"frequency_cm-1": 236, "symmetry": "A1", "allowed_in": "Raman", "gruneisen_parameter": 1.5, "slope_cm-1_per_GPa": 3.9, "kinetic_energy_and_motion": "Sc 100%"}, {"frequency_cm-1": 241, "symmetry": "B2", "allowed_in": "neither Raman nor infrared", "gruneisen_parameter": 1.03, "slope_cm-1_per_GPa": 2.7, "kinetic_energy_and_motion": "Sc 100%"}, {"frequency_cm-1": 272, "symmetry": "A2", "allowed_in": "infrared", "gruneisen_parameter": 1.51, "slope_cm-1_per_GPa": 4.5, "kinetic_energy_and_motion": "Sc 100%"}, {"frequency_cm-1": 334, "symmetry": "E2", "allowed_in": "Raman", "gruneisen_parameter": 2.57, "slope_cm-1_per_GPa": 9.4, "kinetic_energy_and_motion": "O 82%, Sc 18%; stretches Sc–O"}, {"frequency_cm-1": 344, "symmetry": "B2", "allowed_in": "neither Raman nor infrared", "gruneisen_parameter": 1.12, "slope_cm-1_per_GPa": 4.2, "kinetic_energy_and_motion": "Sc 100%"}, {"frequency_cm-1": 350, "symmetry": "E1", "allowed_in": "Raman and infrared", "gruneisen_parameter": 2.33, "slope_cm-1_per_GPa": 8.9, "kinetic_energy_and_motion": "O 85%, Sc 15%; stretches Sc–O"}, {"frequency_cm-1": 350, "symmetry": "B1", "allowed_in": "neither Raman nor infrared", "gruneisen_parameter": 2.46, "slope_cm-1_per_GPa": 9.5, "kinetic_energy_and_motion": "O 100%; stretches Sc–O"}, {"frequency_cm-1": 365, "symmetry": "A2", "allowed_in": "infrared", "gruneisen_parameter": 1.91, "slope_cm-1_per_GPa": 7.6, "kinetic_energy_and_motion": "O 89%; stretches Sc–O"}], "bulk_modulus_GPa": 91, "percent_change_of_axes_for_1_percent_of_volume": {"a": 0.34, "c": 0.31}}, "ground_state": {"method": "r²SCAN", "program": "dft", "energy_above_hull_meV_per_atom": 33, "magnetic_order": "antiferromagnetic"}, "notes_on_the_results": {"notes": ["If it's really a metal, free electrons largely hide the infrared lines.", "In at least one of the cells the forces are far from proportional to the displacements, so these figures are rough.", "Its harmonic spectrum, by frozen waves, has a mode of 141i cm⁻¹ at A, so the crystal may distort at 0 K, and all of this is for the undistorted structure. r²SCAN can invent an imaginary mode in a magnetic metal: in our test it gave a stable ferromagnet (hcp Co) a large one, in two programs."]}, "run_times": {"this_property": ["r²SCAN relaxation in a fixed cell, 5 runs (16 atoms, 405 k-points, spin-polarised): from 34 s (1 step) to 51 s (3 steps) on 16 vCPUs (AMD EPYC), summing to 3.4 min.", "r²SCAN finite-difference Γ-point phonons with their ground state, 3 runs (16 atoms, 405 k-points, spin-polarised): 47 min to 3.5 h each on 16 vCPUs (AMD EPYC), summing to 6.2 h.", "Together these used 100 vCPU-hours."]}}